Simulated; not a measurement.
{"formula": "Cs2RbNbBr8", "space_group": "P2/m", "property": "spin–orbit splittings at the band edges", "method": {"name": "r²SCAN with spin–orbit coupling", "program": "dft", "known_error": "In our tests on 11 semiconductors with no atom heavier than tellurium, r²SCAN's split-off energies were typically 5% under the measured ones (in Carrier and Wei, arXiv:cond-mat/0403409), while its gaps are usually too narrow, and its spin splittings have had only one test against measurement (Sakano et al., arXiv:1205.3005)."}, "notes": ["The bands, and so the gap, were made self-consistent with spin–orbit coupling, with no atom moved.", "The crystal has an inversion, which with time reversal keeps every level twofold, so no band's spins are split.", "Coordinates of k are in the reciprocal axes of the conventional cell."], "caution": "The crystal's structure or ground state is in some doubt; see the notes after the results.", "values": {"r²SCAN_gap_without_the_coupling_eV": 0.49, "r²SCAN_gap_with_the_coupling_eV": 0.44, "valence_top_at": "zone-boundary point k = (0, 0.5, 0)", "conduction_bottom_at": "zone-boundary point k = (0.5, 0.5, 0)", "valence_spin_splitting_meV": 0, "valence_spin_splitting_coefficient_α_eV_Å": 0, "conduction_spin_splitting_meV": 0, "conduction_spin_splitting_coefficient_α_eV_Å": 0}, "structure": {"cell": {"a": 6.072, "b": 10.407, "c": 8.104, "beta": 108.66}, "sites": [["Cs", "2i", 0, 0.2378, 0], ["Rb", "1g", 0.5, 0, 0.5], ["Nb", "1h", 0.5, 0.5, 0.5], ["Br", "2m", 0.1144, 0, 0.7512], ["Br", "2n", 0.086, 0.5, 0.3054], ["Br", "4o", 0.4096, 0.3251, 0.6878]], "relaxed_in": "r²SCAN+rVV10", "starting_structure": "a calculated one from the Alexandria database"}, "ground_state": {"method": "r²SCAN+rVV10", "program": "dft", "energy_above_hull_meV_per_atom": 117, "magnetic_order": "none"}, "notes_on_the_results": {"notes": ["Without the coupling, neither edge is a threefold level that lies clear of the other bands, so no split-off energy is given.", "The remaining notes are on the crystal's structure and ground state.", "In r²SCAN+rVV10, a gap as narrow as this crystal's is often half the real one, or less."]}, "run_times": {"this_property": ["r²SCAN single point, 2 runs (12 atoms): 11 s (20 k-points) and 27 s (90 k-points) on 4 vCPUs (Intel Xeon).", "r²SCAN single point with band energies, 2 runs (12 atoms, 48 k-points): 10 s (bands at 25 k-points) and 19 s (bands at 109 k-points) on 16 vCPUs (Intel Xeon).", "r²SCAN+SOC single point with band energies (12 atoms, 40 k-points, with a search for the band edges over many further k-points): 39 s on 16 vCPUs (Intel Xeon).", "Together these used 21 vCPU-minutes."]}}